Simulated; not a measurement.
{"formula": "NbRh2", "space_group": "Pnma", "property": "optical response and colour of a metal", "method": {"name": "r²SCAN", "program": "dft", "known_error": "In our tests on 21 metals, its reflectance near 633 nm missed the measured one by 4 percentage points in the median, but by 19 to 28 in copper, TiN and AuAl₂, and in an earlier test by 38 in VN."}, "notes": ["The spectrum is that of independent particles, without local fields or spin–orbit coupling. The free electrons' damping isn't calculated, but taken as 0.1 eV. The transitions between bands are smeared by 0.1 eV, and their lifetimes, which would smooth peaks and dips, are left out.", "A reflectance is a flat surface's at normal incidence, and the colour is that of its mirror reflection in daylight. They and ε are means over polarisations. The film is free-standing and has that mean ε, and the sunlight is AM1.5G. The sphere is far smaller than the wavelength, and a value for a range is a mean over photon energy. The dip is the lowest clear local minimum from 390 to 750 nm, and its place is only rough.", "The lowest plasmon is taken as the first energy at which ε₁ rises through zero with an ε₂ under 2, or under 5 if that zero is sharp. The strongest peak of energy loss can lie far higher. Over 8 eV ε₁ often grazes zero, so the plasmon can be many eV wide, and another zero could have counted. Its energy hasn't been tested against measurement."], "values": {"unscreened_plasma_energy_of_free_electrons_eV": 3.6, "least_unscreened_plasma_energy_over_polarisations_eV": 2.31, "polarisation_of_plasmon_and_onset": "along a", "lowest_plasmon_eV": 10.04, "interband_onset_eV": null, "reflectance_percent": {"450 nm": 60, "550 nm": 59, "633 nm": 59, "650 nm": 59}, "permittivity_at_633_nm": {"ε1": 8.1, "ε2": 33}, "dip_in_reflectance": {"wavelength_nm": 610, "reflectance_percent": 58}, "interband_ε2": {"0.5 eV": 85, "0.75 eV": 68, "1 eV": 49, "1.25 eV": 42, "1.5 eV": 40, "2 eV": 33, "3 eV": 32, "5 eV": 11}, "colour_CIELAB": {"L*": 81, "a*": 0, "b*": -1, "C*": 1}, "sunlight_absorbed_by_an_opaque_piece_percent": 37, "daylight_through_a_10_nm_film_percent": 12, "width_of_hyperbolic_range_eV": 0.0, "absorption_of_a_small_sphere_in_water_um2_per_um3": {"400 to 700 nm": 7.5, "700 to 1350 nm": 3.3}, "mean_interband_ε2_from_800_to_2500_nm": 55}, "structure": {"cell": {"a": 5.505, "b": 3.95, "c": 8.285}, "sites": [["Nb", "4c", 0.1615, 0.25, 0.1022], ["Rh", "4c", 0.1002, 0.25, 0.7618], ["Rh", "4c", 0.1446, 0.25, 0.4238]], "relaxed_in": "r²SCAN", "starting_structure": "a guess, made by putting other elements into another crystal's structure, and relaxing or resizing it with learned potentials"}, "ground_state": {"method": "r²SCAN", "program": "dft", "energy_above_hull_meV_per_atom": 9, "magnetic_order": "none"}, "notes_on_the_results": {"notes": ["The free electrons' plasma energy is 3.60 eV (4.3 along a, 3.9 along b and 2.3 along c). The plasmon is given for light polarised along a, where the crystal conducts best. That polarisation's ε₁ first rises through zero at 0.50 eV, but with an ε₂ of 99 that is too damped to count as a plasmon. The lowest zero that is sharp, or has little loss, is the plasmon at 10.04 eV.", "For light polarised along a, the ε₂ of the transitions between bands is already over 1 at 0.3 eV, the lowest energy that is looked at, so no onset is given. A clear window, in which it stays under 1 just above the plasmon, is looked for only where the plasmon lies under 5 eV.", "At 633 nm, depending on the polarisation, it reflects 56% along a, 60% along b and 60% along c, a contrast of 5 points by the unrounded values.", "The absorption of a small sphere of it in water has no strong, clear peak between 0.5 and 5 eV, but rises to 36 μm² per μm³ by 5 eV. The sphere's plasmon needs ε₁ near −3.5 and a small ε₂.", "From 0.3 eV, the lowest energy that is looked at, to 1.23 eV, ε₁ is negative for one polarisation and positive for another, and that is the widest of several such stretches. But to count as hyperbolic it has to be larger in size than ε₂ in both, and no such range is 0.05 eV wide. Within that stretch it comes nearest at 0.42 eV, where ε is −23 + 98i along a, −37 + 124i along b and 25 + 85i along c."]}, "run_times": {"this_property": ["r²SCAN single point with independent-particle optics (12 atoms, 336 k-points, 168-point k-mesh for the optics, 212 bands, k·p interpolation between the k-points): 3.0 min on 4 vCPUs (Intel Xeon)."]}}